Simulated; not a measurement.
{"material": "amorphous Al₀.₆Si₀.₄O₁.₇ on monolayer MoTe₂", "family": "amorphous insulators on monolayer channels", "design": {"channel": "MoTe2", "host": "Al", "guest": "Si", "share": 0.4, "nitrogen": 0}, "what": "one periodic stack of amorphous Al₀.₆Si₀.₄O₁.₇ and monolayer MoTe₂, with two interfaces", "formula": "Al36Mo12H8O106Si24Te24", "method": "A stack is periodic, with one perfect trigonal prismatic sheet of 12 formula units between the two faces of a film of the insulator. The film was melted and quenched alone by the learned potential PET-MAD, with every mass set to 25 u, and four hydrogens on each face, which extra anions balance (two H₂O in an oxide). Restraints kept it within 21 Å, the anions apart, and each hydrogen on an anion near its face. That potential, with D3's dispersion, laid the sheet on the film and set the stack's height. Then r²SCAN+rVV10 relaxed its atoms for up to about eight steps at Γ, and r²SCAN at one other k-point lined up the sheet and the film's middle by the potentials at their atoms. The insulator's edges are medians over 6 cells of the glass alone, which PET-MAD quenched and r²SCAN relaxed. They are from PBE0 with 1/ε∞ of exact exchange, in one snapshot of PET-MAD's zero-point and 300 K vibrations. The sheet is cut from the 2H crystal, as r²SCAN+rVV10 relaxes that. Its edges are the free sheet's in HSE06, each moved as spin–orbit coupling moves r²SCAN's. The code is our DFT code, but for the crystal, the spin–orbit shifts and the glass's ε∞, which are VASP's.", "check_against_measurements": {"summary": "This method failed its check, against 20 barriers for holes by photoemission on MoS₂ and WS₂ of one or more layers. A change of insulator was 1.31 eV off (root mean square), where 0.5 was allowed and predicting no change gives 1.28. The values were 1.0 eV off, and the worst, one each of TiO₂ and ZnO, 2.5 eV. Three changes of channel on silica were 0.95 eV off, against 0.57. Six conduction edges by internal photoemission were from 0.4 eV too low to 1.4 eV too high. These figures are from before hydrogen was tethered to the anions in the melt. The channel's gap, which the barrier for electrons subtracts, is unchecked, as are the density, the permittivity and the bonds.", "properties": {}}, "caveats": ["The barriers rest on the dipoles of the film's faces, which the potential and the assumed amount of hydrogen set, and the standard errors leave that out. The potential feels no long-range field, and nothing keeps a film unpolarised. So a stack's barriers are for the film's middle, between faces whose own can differ by 2 eV. An insulator that is grown on a sheet may meet it quite differently, and its screening of the sheet's gap isn't included.", "A stack has a gap if r²SCAN gives it over 0.3 eV at its one k-point. The others are averaged in, and the mean is unsound if they are the majority.", "By our own rule, a cell is partly crystallised if its cations' strongest Bragg peak is over half a perfect crystal's. Glassy ones have 0.15 to 0.4 of it, and some lie between.", "The hybrid's gaps of these glasses can miss those of real films by about 2 eV either way. Silica's is 9.9 eV against a measured 8.9 (Afanas'ev and Stesmans, 2000).", "The quick quench leaves defects in some films, such as molecules of water, or silicon with under four anions."], "this_stack": {"electron_barrier_ev": 1.276, "hole_barrier_ev": 5.488, "r2scan_gap_at_one_k_point_ev": 1.49}, "mean_of_all_stacks": {"electron_barrier_ev": 1.752, "hole_barrier_ev": 5.015, "percent_with_a_gap": 100.0}, "partly_crystallised": false, "strongest_bragg_peak_of_the_cations": 0.204, "closest_pair_across_without_hydrogen": {"atoms": "Te–O", "angstrom": 3.13}, "hydrogens_on_no_anion": 0, "oxygens_with_two_or_more_hydrogens": 0, "silicons_with_under_four_anions": 0, "quench_ps": 14.1, "structure_from_learned_potential": {"lattice_angstrom": [[12.271, 0.0, 0.0], [-6.135, 10.627, 0.0], [0.0, 0.0, 27.524]], "sites_fractional": [["Mo", 0.1826, 0.6651, 0.0653], ["Te", 0.8488, 0.3329, 0.9999], ["Te", 0.8481, 0.3314, 0.13], ["Mo", 0.3499, 0.9997, 0.0647], ["Te", 0.0156, 0.6658, 0.0005], ["Te", 0.0157, 0.666, 0.1311], ["Mo", 0.1838, 0.1674, 0.0647], ["Te", 0.8502, 0.8325, 0.0006], ["Te", 0.8502, 0.8339, 0.1315], ["Mo", 0.3465, 0.496, 0.066], ["Te", 0.015, 0.1657, 0.9998], ["Te", 0.0167, 0.167, 0.1296], ["Mo", 0.5163, 0.8332, 0.0654], ["Te", 0.1833, 0.4992, 0.9997], ["Te", 0.1815, 0.4984, 0.1311], ["Mo", 0.5161, 0.3336, 0.065], ["Te", 0.1824, 0.9989, 0.0], ["Te", 0.1842, 0.0018, 0.1301], ["Mo", 0.6863, 0.6652, 0.0659], ["Te", 0.3501, 0.3338, 0.9992], ["Te", 0.3493, 0.3313, 0.1311], ["Mo", 0.8482, 0.9987, 0.0654], ["Te", 0.5161, 0.6629, 0.0031], ["Te", 0.5184, 0.6642, 0.1294], ["Mo", 0.6816, 0.1648, 0.0645], ["Te", 0.3499, 0.8311, 0.9995], ["Te", 0.3486, 0.8334, 0.1301], ["Mo", 0.8482, 0.4994, 0.0657], ["Te", 0.5155, 0.166, 0.9991], ["Te", 0.5157, 0.1662, 0.13], ["Mo", 0.0164, 0.8332, 0.0659], ["Te", 0.6826, 0.4993, 0.9995], ["Te", 0.6819, 0.4979, 0.1316], ["Mo", 0.0164, 0.3337, 0.0649], ["Te", 0.6817, 0.9973, 0.9994], ["Te", 0.6823, 0.9997, 0.1304], ["O", 0.6108, 0.0068, 0.404], ["Si", 0.6494, 0.9857, 0.542], ["O", 0.8878, 0.1136, 0.2503], ["O", 0.4752, 0.2843, 0.3692], ["Al", 0.3603, 0.0235, 0.7114], ["O", 0.5147, 0.0684, 0.8295], ["Si", 0.8199, 0.5748, 0.5238], ["O", 0.7554, 0.4346, 0.5443], ["O", 0.7025, 0.1942, 0.6898], ["Al", 0.4659, 0.3249, 0.76], ["O", 0.3282, 0.3605, 0.3306], ["Al", 0.1405, 0.0068, 0.5276], ["Si", 0.5699, 0.6141, 0.7754], ["O", 0.0386, 0.7076, 0.3123], ["Al", 0.9104, 0.014, 0.6914], ["O", 0.0268, 0.1974, 0.5703], ["Al", 0.4764, 0.6829, 0.5395], ["O", 0.7587, 0.541, 0.2949], ["O", 0.0363, 0.4261, 0.811], ["Al", 0.7514, 0.0641, 0.3761], ["Si", 0.8045, 0.5954, 0.4176], ["O", 0.4029, 0.7935, 0.8352], ["O", 0.5827, 0.4855, 0.6133], ["O", 0.1191, 0.4288, 0.5975], ["O", 0.5514, 0.5309, 0.342], ["O", 0.0397, 0.1541, 0.4741], ["Si", 0.5641, 0.1934, 0.7991], ["Al", 0.3605, 0.5976, 0.7007], ["Al", 0.5752, 0.7366, 0.2595], ["O", 0.7159, 0.2648, 0.7936], ["O", 0.5902, 0.9025, 0.7775], ["O", 0.3278, 0.9003, 0.749], ["O", 0.2861, 0.5566, 0.8197], ["Al", 0.8765, 0.3624, 0.7875], ["O", 0.7627, 0.6311, 0.6823], ["O", 0.4703, 0.0726, 0.6591], ["O", 0.2171, 0.0006, 0.6946], ["O", 0.1544, 0.8845, 0.243], ["O", 0.3905, 0.5075, 0.4053], ["Al", 0.1152, 0.4706, 0.2958], ["O", 0.0705, 0.3967, 0.5063], ["O", 0.9542, 0.4586, 0.3273], ["O", 0.9166, 0.0065, 0.6298], ["O", 0.3345, 0.7013, 0.7396], ["O", 0.7204, 0.6719, 0.7701], ["Si", 0.8066, 0.742, 0.7219], ["O", 0.6356, 0.0611, 0.4962], ["O", 0.5125, 0.2864, 0.8143], ["O", 0.4056, 0.4832, 0.6711], ["Al", 0.2467, 0.94, 0.4514], ["Si", 0.1158, 0.1164, 0.4373], ["O", 0.4814, 0.3155, 0.5377], ["O", 0.0104, 0.007, 0.4027], ["O", 0.2382, 0.4545, 0.7298], ["Al", 0.4578, 0.7426, 0.7835], ["O", 0.1868, 0.7363, 0.6801], ["O", 0.9677, 0.4338, 0.4241], ["O", 0.3467, 0.3841, 0.5885], ["O", 0.1709, 0.6759, 0.5839], ["O", 0.3146, 0.8207, 0.2969], ["Si", 0.2363, 0.7558, 0.7368], ["Al", 0.1756, 0.2972, 0.3548], ["O", 0.6112, 0.6183, 0.2543], ["Al", 0.5473, 0.9499, 0.8354], ["O", 0.1226, 0.6831, 0.7735], ["Al", 0.522, 0.6355, 0.8864], ["O", 0.3873, 0.6428, 0.9052], ["Al", 0.4169, 0.563, 0.3424], ["Al", 0.0694, 0.584, 0.8227], ["Al", 0.6143, 0.3769, 0.5753], ["O", 0.4236, 0.702, 0.231], ["O", 0.5675, 0.9165, 0.6754], ["O", 0.7085, 0.648, 0.429], ["O", 0.9901, 0.9681, 0.5444], ["O", 0.3763, 0.862, 0.6161], ["Si", 0.0547, 0.2926, 0.6205], ["O", 0.2768, 0.3517, 0.5011], ["O", 0.4896, 0.716, 0.3151], ["Al", 0.1708, 0.4191, 0.7896], ["Al", 0.1582, 0.7591, 0.269], ["O", 0.5006, 0.599, 0.4876], ["O", 0.5408, 0.6776, 0.8223], ["O", 0.522, 0.3708, 0.2722], ["O", 0.5727, 0.3669, 0.7098], ["Al", 0.4013, 0.2654, 0.3094], ["O", 0.5056, 0.6391, 0.5943], ["O", 0.1625, 0.8685, 0.3998], ["Si", 0.5122, 0.9722, 0.636], ["O", 0.0509, 0.1557, 0.3236], ["O", 0.6537, 0.34, 0.6327], ["O", 0.836, 0.2242, 0.3701], ["O", 0.7449, 0.4586, 0.3907], ["O", 0.1652, 0.0455, 0.7905], ["O", 0.169, 0.6432, 0.8733], ["O", 0.6072, 0.0329, 0.5904], ["O", 0.8229, 0.9853, 0.3512], ["O", 0.5401, 0.4238, 0.4442], ["Si", 0.9243, 0.0339, 0.5731], ["O", 0.9405, 0.6762, 0.5534], ["O", 0.9209, 0.3287, 0.7321], ["O", 0.6727, 0.8839, 0.2385], ["Al", 0.3321, 0.5138, 0.4666], ["O", 0.0808, 0.3689, 0.3558], ["O", 0.0964, 0.1069, 0.2391], ["O", 0.5213, 0.4973, 0.8968], ["Si", 0.9651, 0.0113, 0.3484], ["O", 0.6939, 0.5927, 0.5196], ["O", 0.6431, 0.972, 0.8836], ["O", 0.2127, 0.5291, 0.4362], ["O", 0.8992, 0.511, 0.8159], ["O", 0.7951, 0.0152, 0.5493], ["Al", 0.5866, 0.2309, 0.6837], ["Al", 0.1053, 0.2757, 0.5145], ["O", 0.5591, 0.8395, 0.5315], ["O", 0.24, 0.1527, 0.5528], ["O", 0.2891, 0.1157, 0.2968], ["Si", 0.6158, 0.5146, 0.2891], ["O", 0.7762, 0.8606, 0.7101], ["Si", 0.46, 0.5042, 0.6153], ["O", 0.4897, 0.1563, 0.7423], ["Si", 0.6081, 0.5658, 0.4716], ["Al", 0.2651, 0.3499, 0.695], ["O", 0.2734, 0.5451, 0.3177], ["O", 0.4055, 0.9862, 0.4524], ["Si", 0.5584, 0.062, 0.4479], ["O", 0.955, 0.8162, 0.7314], ["Al", 0.0472, 0.8171, 0.3575], ["Si", 0.3429, 0.2966, 0.5436], ["O", 0.1361, 0.2622, 0.7962], ["O", 0.3133, 0.6333, 0.6458], ["O", 0.2975, 0.255, 0.7361], ["Al", 0.601, 0.3281, 0.411], ["Al", 0.663, 0.4769, 0.6656], ["O", 0.9176, 0.2463, 0.6435], ["O", 0.1715, 0.878, 0.5137], ["O", 0.4818, 0.4682, 0.7755], ["O", 0.1414, 0.2675, 0.6565], ["O", 0.8174, 0.0788, 0.713], ["O", 0.1665, 0.617, 0.2613], ["O", 0.8695, 0.5897, 0.4674], ["Al", 0.1523, 0.0131, 0.2678], ["Si", 0.2627, 0.727, 0.6336], ["O", 0.0169, 0.9272, 0.3196], ["O", 0.0477, 0.0755, 0.7265], ["O", 0.3149, 0.5909, 0.5241], ["O", 0.0926, 0.3356, 0.2615], ["O", 0.6599, 0.7635, 0.9103], ["O", 0.2096, 0.2369, 0.4056], ["Si", 0.3047, 0.6567, 0.863], ["O", 0.0974, 0.6038, 0.5002], ["Al", 0.4476, 0.4072, 0.3875], ["Al", 0.0991, 0.9529, 0.7362], ["O", 0.5146, 0.6745, 0.7344], ["Si", 0.8403, 0.2198, 0.6944], ["O", 0.6078, 0.2084, 0.4367], ["Al", 0.1661, 0.5399, 0.5519], ["Al", 0.6684, 0.9287, 0.7212], ["Si", 0.0382, 0.1861, 0.2621], ["Al", 0.8896, 0.5688, 0.3269], ["O", 0.1911, 0.0547, 0.4643], ["Al", 0.3388, 0.6898, 0.2856], ["Si", 0.9505, 0.3649, 0.3721], ["Si", 0.0843, 0.4945, 0.4622], ["Si", 0.1605, 0.1634, 0.7683], ["Al", 0.0937, 0.722, 0.5377], ["O", 0.9032, 0.6832, 0.3769], ["H", 0.76, 0.9416, 0.2445], ["H", 0.3678, 0.9035, 0.3098], ["H", 0.4134, 0.7373, 0.2012], ["H", 0.8509, 0.1655, 0.2448], ["H", 0.845, 0.5457, 0.812], ["H", 0.6589, 0.9049, 0.8932], ["H", 0.7365, 0.7719, 0.8975], ["H", 0.4987, 0.4299, 0.874]]}, "structure_after_r2scan": {"lattice_angstrom": [[12.271, 0.0, 0.0], [-6.135, 10.627, 0.0], [0.0, 0.0, 27.524]], "sites_fractional": [["Mo", 0.2254, 0.6909, 0.0681], ["Te", 0.8784, 0.3588, 0.0001], ["Te", 0.876, 0.3564, 0.1365], ["Mo", 0.3638, 0.0105, 0.0674], ["Te", 0.0437, 0.6916, 0.0089], ["Te", 0.0444, 0.6905, 0.1285], ["Mo", 0.2279, 0.1925, 0.0685], ["Te", 0.8794, 0.8586, 0.0011], ["Te", 0.8792, 0.8585, 0.1375], ["Mo", 0.3609, 0.507, 0.0688], ["Te", 0.0444, 0.191, 0.009], ["Te", 0.0449, 0.1919, 0.1277], ["Mo", 0.5447, 0.8736, 0.0682], ["Te", 0.2094, 0.5228, 0.0005], ["Te", 0.2104, 0.5244, 0.1363], ["Mo", 0.5448, 0.3747, 0.0682], ["Te", 0.2108, 0.025, 0.0003], ["Te", 0.2146, 0.0265, 0.136], ["Mo", 0.7289, 0.691, 0.069], ["Te", 0.3776, 0.3583, 0.9999], ["Te", 0.3786, 0.358, 0.1372], ["Mo", 0.8622, 0.0091, 0.0689], ["Te", 0.544, 0.6885, 0.0105], ["Te", 0.546, 0.691, 0.1267], ["Mo", 0.7259, 0.1918, 0.0676], ["Te", 0.3781, 0.8572, 0.9995], ["Te", 0.3769, 0.8596, 0.1354], ["Mo", 0.8625, 0.509, 0.0688], ["Te", 0.5449, 0.193, 0.0077], ["Te", 0.5446, 0.1921, 0.1274], ["Mo", 0.0456, 0.8739, 0.0692], ["Te", 0.7124, 0.5253, 0.0001], ["Te", 0.7112, 0.5238, 0.1371], ["Mo", 0.0432, 0.3725, 0.0687], ["Te", 0.7118, 0.0242, 0.9999], ["Te", 0.7108, 0.0267, 0.1361], ["O", 0.6061, 0.0051, 0.4015], ["Si", 0.6411, 0.9793, 0.5403], ["O", 0.895, 0.1275, 0.2513], ["O", 0.4668, 0.2752, 0.37], ["Al", 0.3526, 0.018, 0.7101], ["O", 0.5029, 0.0614, 0.8275], ["Si", 0.8114, 0.5703, 0.5224], ["O", 0.7479, 0.4297, 0.5428], ["O", 0.6979, 0.1932, 0.6877], ["Al", 0.4582, 0.3257, 0.7595], ["O", 0.313, 0.3309, 0.3338], ["Al", 0.1308, 0.0013, 0.5262], ["Si", 0.566, 0.6145, 0.776], ["O", 0.0267, 0.687, 0.3141], ["Al", 0.9009, 0.0081, 0.6916], ["O", 0.0178, 0.1915, 0.5707], ["Al", 0.466, 0.6771, 0.5391], ["O", 0.7453, 0.54, 0.2933], ["O", 0.0331, 0.4196, 0.8116], ["Al", 0.746, 0.0532, 0.3733], ["Si", 0.7919, 0.5944, 0.4166], ["O", 0.398, 0.7914, 0.8354], ["O", 0.5745, 0.4808, 0.612], ["O", 0.1075, 0.4226, 0.5961], ["O", 0.5421, 0.5239, 0.3419], ["O", 0.0224, 0.1372, 0.4783], ["Si", 0.5557, 0.1864, 0.7971], ["Al", 0.3543, 0.5947, 0.7003], ["Al", 0.5822, 0.7425, 0.2601], ["O", 0.7086, 0.2607, 0.7934], ["O", 0.5784, 0.8985, 0.7752], ["O", 0.3074, 0.8927, 0.7482], ["O", 0.2863, 0.5575, 0.8181], ["Al", 0.8708, 0.3557, 0.7899], ["O", 0.7521, 0.6241, 0.6815], ["O", 0.4621, 0.0659, 0.6571], ["O", 0.2129, 0.0021, 0.6912], ["O", 0.1457, 0.8626, 0.245], ["O", 0.3915, 0.5099, 0.4053], ["Al", 0.1495, 0.4624, 0.2882], ["O", 0.0623, 0.3896, 0.5044], ["O", 0.903, 0.4332, 0.3297], ["O", 0.9066, 0.0019, 0.63], ["O", 0.3282, 0.7, 0.7383], ["O", 0.716, 0.6707, 0.7692], ["Si", 0.7985, 0.7375, 0.7202], ["O", 0.6274, 0.0542, 0.4944], ["O", 0.5009, 0.2772, 0.8114], ["O", 0.3993, 0.4795, 0.6703], ["Al", 0.2387, 0.9368, 0.4495], ["Si", 0.0971, 0.1089, 0.4374], ["O", 0.4728, 0.3107, 0.5367], ["O", 0.9959, 0.0007, 0.4019], ["O", 0.2323, 0.4514, 0.7296], ["Al", 0.4485, 0.7373, 0.7836], ["O", 0.1745, 0.7265, 0.6794], ["O", 0.965, 0.4274, 0.4208], ["O", 0.3392, 0.3807, 0.587], ["O", 0.1612, 0.6696, 0.5827], ["O", 0.3036, 0.8096, 0.3027], ["Si", 0.224, 0.7468, 0.7364], ["Al", 0.1612, 0.2875, 0.3518], ["O", 0.589, 0.6068, 0.2547], ["Al", 0.5418, 0.9473, 0.834], ["O", 0.1128, 0.6698, 0.7738], ["Al", 0.5352, 0.6492, 0.8874], ["O", 0.3922, 0.6419, 0.9043], ["Al", 0.4404, 0.5895, 0.3473], ["Al", 0.0653, 0.5764, 0.8251], ["Al", 0.6066, 0.3722, 0.5739], ["O", 0.4356, 0.7207, 0.2342], ["O", 0.5589, 0.91, 0.6733], ["O", 0.6947, 0.6451, 0.4293], ["O", 0.9815, 0.9597, 0.5461], ["O", 0.3652, 0.8537, 0.6155], ["Si", 0.0472, 0.2878, 0.6203], ["O", 0.2662, 0.3448, 0.5005], ["O", 0.5047, 0.7377, 0.3185], ["Al", 0.1688, 0.4169, 0.7901], ["Al", 0.1484, 0.7385, 0.2715], ["O", 0.4895, 0.5908, 0.4888], ["O", 0.5399, 0.6821, 0.8217], ["O", 0.5098, 0.3593, 0.2736], ["O", 0.5603, 0.3587, 0.7085], ["Al", 0.3906, 0.2477, 0.31], ["O", 0.4979, 0.6357, 0.594], ["O", 0.151, 0.8585, 0.3997], ["Si", 0.5023, 0.9649, 0.6342], ["O", 0.0413, 0.1437, 0.3215], ["O", 0.643, 0.3339, 0.6315], ["O", 0.8484, 0.2107, 0.3725], ["O", 0.7301, 0.4574, 0.3909], ["O", 0.1592, 0.0401, 0.7878], ["O", 0.1679, 0.6362, 0.8744], ["O", 0.5959, 0.025, 0.5883], ["O", 0.8118, 0.9695, 0.3473], ["O", 0.5275, 0.4168, 0.4441], ["Si", 0.9156, 0.028, 0.5731], ["O", 0.9328, 0.6708, 0.5519], ["O", 0.9129, 0.3206, 0.7342], ["O", 0.6964, 0.8834, 0.2403], ["Al", 0.3238, 0.5073, 0.4662], ["O", 0.078, 0.3769, 0.3457], ["O", 0.0916, 0.0857, 0.238], ["O", 0.5529, 0.5197, 0.8927], ["Si", 0.9556, 0.9991, 0.3462], ["O", 0.6836, 0.5853, 0.519], ["O", 0.6498, 0.9804, 0.8779], ["O", 0.2074, 0.5244, 0.4352], ["O", 0.8945, 0.5011, 0.8203], ["O", 0.7865, 0.0091, 0.5488], ["Al", 0.5783, 0.2241, 0.6824], ["Al", 0.0945, 0.2677, 0.5142], ["O", 0.5509, 0.833, 0.5295], ["O", 0.2313, 0.1473, 0.5515], ["O", 0.2859, 0.0955, 0.2967], ["Si", 0.6011, 0.5051, 0.2876], ["O", 0.7657, 0.8545, 0.7087], ["Si", 0.4523, 0.5001, 0.6144], ["O", 0.4871, 0.1459, 0.74], ["Si", 0.5958, 0.5578, 0.4713], ["Al", 0.259, 0.3474, 0.6945], ["O", 0.2999, 0.5452, 0.3149], ["O", 0.3989, 0.9847, 0.4501], ["Si", 0.5529, 0.0587, 0.4457], ["O", 0.9483, 0.8158, 0.7274], ["Al", 0.0377, 0.8039, 0.3561], ["Si", 0.334, 0.2913, 0.5425], ["O", 0.1345, 0.2596, 0.7968], ["O", 0.3028, 0.6254, 0.6453], ["O", 0.2915, 0.2528, 0.7354], ["Al", 0.5912, 0.324, 0.4117], ["Al", 0.652, 0.4698, 0.6647], ["O", 0.9125, 0.2419, 0.645], ["O", 0.164, 0.8738, 0.5121], ["O", 0.4775, 0.4684, 0.776], ["O", 0.1377, 0.2657, 0.6552], ["O", 0.807, 0.072, 0.713], ["O", 0.1729, 0.6061, 0.2635], ["O", 0.8605, 0.5897, 0.4658], ["Al", 0.1504, 0.9962, 0.266], ["Si", 0.2513, 0.7184, 0.6329], ["O", 0.0107, 0.9158, 0.3197], ["O", 0.041, 0.0745, 0.7254], ["O", 0.3048, 0.5849, 0.5239], ["O", 0.1283, 0.3263, 0.259], ["O", 0.671, 0.782, 0.9086], ["O", 0.1784, 0.2377, 0.4084], ["Si", 0.3052, 0.6539, 0.8638], ["O", 0.0876, 0.5961, 0.4987], ["Al", 0.4329, 0.3974, 0.3844], ["Al", 0.0943, 0.9512, 0.7329], ["O", 0.5073, 0.6705, 0.734], ["Si", 0.8332, 0.2145, 0.6953], ["O", 0.6039, 0.206, 0.4363], ["Al", 0.1549, 0.5329, 0.5504], ["Al", 0.6575, 0.9215, 0.72], ["Si", 0.0436, 0.1751, 0.2585], ["Al", 0.8686, 0.5556, 0.3273], ["O", 0.1786, 0.0495, 0.4623], ["Al", 0.3486, 0.696, 0.288], ["Si", 0.9412, 0.3594, 0.3674], ["Si", 0.0767, 0.4875, 0.46], ["Si", 0.1545, 0.1596, 0.7676], ["Al", 0.0857, 0.7168, 0.5358], ["O", 0.8881, 0.6809, 0.3755], ["H", 0.7737, 0.9467, 0.2544], ["H", 0.3526, 0.8971, 0.3113], ["H", 0.408, 0.6998, 0.2009], ["H", 0.8629, 0.1297, 0.2193], ["H", 0.8329, 0.5267, 0.8245], ["H", 0.6705, 0.9184, 0.8899], ["H", 0.7499, 0.7869, 0.9015], ["H", 0.5053, 0.4402, 0.8765]]}, "definitions": "The barrier for holes is the channel's valence edge less the insulator's, and that for electrons is the insulator's conduction edge less the channel's. By our own rule, the glass's valence edge passes over one filled level for every 20 anions, which in oxides usually puts it 0.2 to 0.7 eV under the highest, and with nitrogen can put it further. Its conduction edge passes over up to as many empty levels that are spread over fewer than ten atoms.", "run_times": ["r²SCAN and HSE06 on the channel in our DFT code, 2 runs (3 to 12 atoms): 17 to 235 s each on 16 vCPUs (AMD EPYC, Intel Xeon).", "melt, quench and vibrations of the glass with PET-MAD, 6 runs (116 atoms): 2,317 to 2,415 s each on 4 vCPUs (AMD EPYC).", "r²SCAN relaxation of the glass in our DFT code, 6 runs (116 atoms): 118 to 211 s each on 16 vCPUs (AMD EPYC, Intel Xeon).", "levels of the glass in our DFT code, once with HSE06 and twice with dielectric-dependent PBE0, 6 runs (116 atoms): 167 to 314 s each on 16 vCPUs (AMD EPYC, Intel Xeon).", "melt and quench of the film with PET-MAD, 16 runs (174 atoms): 2,805 to 3,688 s each on 4 vCPUs (AMD EPYC).", "relaxation of the sheet on the film with PET-MAD and D3, 16 runs (210 atoms): 420 to 1,103 s each on 4 vCPUs (AMD EPYC, Intel Xeon).", "r²SCAN+rVV10 relaxation of the stack in our DFT code, 16 runs (210 atoms): 87 to 347 s each on 16 vCPUs (AMD EPYC, Intel Xeon)."]}